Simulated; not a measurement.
{"fragment": "Si", "formula": "Si", "covered_by": "Si*, 18 in the cell, or 11.8 a nm²", "face": "TaSi₂(10-12)", "about": "Part of a network of reactions for the thermal atomic layer deposition of TaSi2 on itself. The slab was cut from the crystal at rev-vdW-DF2's lattice (a = 4.800, c = 6.586 Å), and is 7.6 Å thick, with its lowest 52% of atoms held and Si outermost. In rev-vdW-DF2 it had the lowest surface energy of 24 endings of 6 low-index faces that aren't polar, each in its smallest cell, at chemical potentials midway between those of the film's equilibria with its two neighbouring solids. In rev-vdW-DF2's tests of this slab with Cl, CO and an adatom, a finer k-mesh than the energies' moved an energy of adsorption by up to 0.009 eV (0.6%), a wider cell (where the site was the same) by 0.01 eV (0.7%), and more held layers by 0.06 eV (3.8%), where the percentages are of those energies' mean size.", "method": "Plane-wave PAW DFT in our DFT code. rev-vdW-DF2 made the structures and vibrations, from starts that learned potentials proposed, and r²SCAN+rVV10, optB88-vdW and RPBE are single points on those structures. optB88-vdW is close kin to rev-vdW-DF2, so their agreement shows little. RPBE has no dispersion, so it binds large fragments too weakly, to the slab and to each other. A star marks what is adsorbed. Energies are electronic, with no zero-point energy unless they say so. PET-MAD ran with D3 dispersion. The slab is Ta27Si60, with its lowest 45 atoms held, in a cell of 1.53 nm² by 22.5 Å, with a dipole correction. Its k-mesh is 2×2 shifted for structures and 3×3 shifted for energies, which are extrapolated from a Gaussian smearing of 0.2 eV. Each energy had a search for lower electronic states. rev-vdW-DF2's also tested for a magnet, and the other methods have spin only where it found one. In a bond or a structure the slab's atoms are marked (s) and the layer's (l), and z is from the slab's highest atom under the layer alone. Atoms count as bonded within 1.22 times the sum of their covalent radii plus 0.1 Å, and hollows of different stacking aren't told apart. Wavenumbers are with the slab held still, so by the reduced mass the stretch of a bond to one of its atoms is too low, by up to about half where that atom is much the lighter. The layer is held still too, so the stretch of a heavy atom's bond to one of its light atoms can be several times too low. The layer serves as the surface. Its atoms stay near their places in the lowest arrangement found in which all touch the slab, and none of the slab's moves by over about 1.8 Å. Each energy is taken against that layer alone. Whatever the equation names is added to the whole layer. Whether such a layer would form, or last at a process's temperature, isn't tested here.", "the_layer_alone_in_rev-vdW-DF2": {"copies_by_their_bonds": {"Si to 1 Si and 1 Ta": 5, "Si to 3 Si and 1 Ta": 4, "Si to 2 Si and 2 Ta": 4, "Si to 1 Si": 2, "Si to 4 Si and 2 Ta": 1, "Si to 1 Si and 2 Ta": 1, "no bond to the slab": 1}, "contacts_of_bonding_length_between_copies": {"Si–Si": 20}, "it_rebuilds_the_face": "It moves atoms of the slab by up to about 1.6 Å."}, "known_errors": ["Against 9 binding energies of H, O and small molecules on Ru, Rh and Ir, derived from measurements, the mean absolute error was 0.33 eV (29% of the mean size) in rev-vdW-DF2, 0.49 (43%) in r²SCAN+rVV10, 0.33 (29%) in optB88-vdW and 0.29 (25%) in RPBE. In rev-vdW-DF2, all of them were too strong. RPBE's error is mostly that of NH₃ and two alkanes, which it binds too weakly or not at all. In rev-vdW-DF2, 7 differences between them of over 0.2 eV (0.61 on average) were 25% off, and 100% had the right sign. So rev-vdW-DF2 missed our pass mark (0.2 eV and 25%, with differences under 50% off and 85% right in sign). Trends between faces are barely tested. No measured case had a halogen, a precursor or a large ligand, or was on Mo or a compound.", "No measured case had B, Si, P, a bare cluster or a C–C scission, and the error in an energy of formation grows with each atom.", "That check is of clean faces. Among spectators only two values were checked, water's binding among O on Ru and CO's barrier to burning among O on Rh (with 0.44 of a layer, against the measured 0.5), and the mean absolute error was 0.18 eV (20% of the mean size) in rev-vdW-DF2, 0.33 (37%) in r²SCAN+rVV10, 0.18 (21%) in optB88-vdW and 0.27 (30%) in RPBE. These are too few for a pass.", "A lower arrangement may exist. A fragment that is no step's reactant has seldom had such a start.", "Of 161 random states and tops on covered faces, a search twice as long from another seed found one lower by over 0.1 eV for 29 (18%), by 1.12 eV at most, and only a higher one for 25. It found one for 1 of the 2 that had none.", "In 14 random cases with no spin in the narrower cells, VASP's r²SCAN+rVV10 gave the saddles' heights over their two ends within 0.008 eV of this program's on average (1.0% of their mean size), and 0.04 eV at worst."], "search": "The learned potential PET-MAD relaxed 32 starts. Another learned potential relaxed the lowest again, with more starts. DFT relaxed 5 of the proposed structures.", "reaction": "SiH4(g) → Si* + 2 H2(g)", "its_energy_eV": {"covered": {"rev-vdW-DF2": -0.18, "r²SCAN+rVV10": -0.15, "optB88-vdW": -0.15, "RPBE": 0.04, "range": "0.22 eV, 169% of their mean size (0.03 eV without RPBE)", "signs": "differ, but only by RPBE's"}, "clean": {"rev-vdW-DF2": -0.34, "r²SCAN+rVV10": -0.26, "optB88-vdW": -0.26, "RPBE": -0.15}}, "rise_from_the_clean_face_eV": {"rev-vdW-DF2": 0.16, "r²SCAN+rVV10": 0.11, "optB88-vdW": 0.11, "RPBE": 0.19, "range": "0.08 eV, 56% of their mean size (0.05 eV without RPBE)", "signs": "agree"}, "in_rev-vdW-DF2": {"bonded": "Si to 4 Si", "bonded_on_the_clean_face": "Si to 3 Si and 1 Ta", "bonds_to_the_slab_Å": {"Si1–Si(l)": [2.37, 2.4, 2.42], "Si1–Si(s)": [2.38]}, "bader_charge_e": -0.04, "work_function_eV": {"the_layer_alone": 4.92, "with_it": 4.83}, "wavenumbers_cm-1": "210 260 382", "structure_Å": "Si1 0.00 0.00 1.36; Si(s) -0.55 -0.19 -0.95; Si(l) 0.13 2.03 0.09; Si(l) -2.30 0.12 0.83; Si(l) 1.95 -1.34 1.86"}, "notes_on_the_results": {"doubts": ["Si* moves an atom of the slab or the layer by 1.28 Å, so it doesn't simply lie on the face as that was cut."]}, "run_times": ["a search for a fragment's layers with the learned potential PET-MAD (120 atoms): 3,167 s on 16 vCPUs (AMD EPYC).", "anneals by molecular dynamics, and relaxations with a learned potential, and not DFT (105 atoms): 94 s on one shared H100.", "relaxations with a learned potential, and not DFT, 2 runs (105 to 106 atoms): 2 to 7 s each on one shared H100.", "rev-vdW-DF2 relaxation of a slab in our DFT code, 10 runs (105 to 106 atoms): 73 to 184 s each on 16 vCPUs (AMD EPYC, Intel Xeon).", "rev-vdW-DF2 single point on a slab in our DFT code, with a search for lower electronic states, 3 runs (105 to 106 atoms): 30 to 378 s each on 16 vCPUs (AMD EPYC, Intel Xeon).", "a search for a fragment's poses with the learned potential PET-MAD (106 atoms): 93 s on 16 vCPUs (Intel Xeon).", "r²SCAN+rVV10 single point on a slab in our DFT code, with a search for lower electronic states, 2 runs (105 to 106 atoms): 143 to 428 s each on 16 vCPUs (AMD EPYC, Intel Xeon).", "optB88-vdW single point on a slab in our DFT code, with a search for lower electronic states, 2 runs (105 to 106 atoms): 50 to 177 s each on 16 vCPUs (AMD EPYC, Intel Xeon).", "RPBE single point on a slab in our DFT code, with a search for lower electronic states, 2 runs (105 to 106 atoms): 44 to 90 s each on 16 vCPUs (AMD EPYC, Intel Xeon).", "rev-vdW-DF2 force constants of an adsorbate by finite differences in our DFT code (106 atoms): 138 s on 16 vCPUs (Intel Xeon)."]}